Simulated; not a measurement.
{"formula": "TlCu2TaS4", "space_group": "Ama2", "property": "band gap under pressure", "method": {"name": "r²SCAN, from cells of slightly less and more volume with the shape and atoms relaxed, at 0 K", "program": "dft", "known_error": "In our tests of r²SCAN on nine mostly stiff crystals without moments, the gap's dE/d ln V was on average 1.0 eV from the measured one and its dE/dP 7 meV per GPa, though a soft crystal's error per GPa can be many times that."}, "notes": ["The slopes leave out spin–orbit coupling, which can change them.", "The remaining notes are on the crystal's structure and ground state.", "r²SCAN puts Cu's and Ag's filled d levels too high, so such a compound's gap is typically 0.6 to 1.1 eV too narrow, and can close.", "With spin–orbit coupling a gap in r²SCAN is usually too narrow, so it needn't be nearer the real one than the gap without."], "caution": "Some of these results are doubtful; see the notes after them.", "structure": {"cell": {"a": 7.418, "b": 18.394, "c": 5.521}, "sites": [["Tl", "4b", 0.25, 0.1815, 0], ["Cu", "4a", 0, 0, 0.2263], ["Cu", "4b", 0.25, 0.394, 0.2082], ["Ta", "4b", 0.25, 0.3885, 0.7078], ["S", "4b", 0.25, 0.2909, 0.4538], ["S", "4b", 0.25, 0.493, 0.4713], ["S", "8c", 0, 0.394, 0.9524]], "relaxed_in": "r²SCAN", "starting_structure": "a calculated one from the Materials Project"}, "values": {"gap_slope_with_pressure_meV_per_GPa": null, "gap_slope_with_log_volume_eV": null, "least_direct_gap_slope_with_log_volume_eV": null, "hydrostatic_bulk_modulus_GPa": 18.9}, "ground_state": {"method": "r²SCAN", "program": "dft", "energy_above_hull_meV_per_atom": 0, "band_gap_eV": 1.99, "band_gap_with_spin_orbit_eV": 1.72, "magnetic_order": "none"}, "notes_on_the_results": {"notes": ["With 2% less and more volume (steps of 0.02 in ln V), and the shape and atoms relaxed, the pressure changes by +0.43 and −0.32 GPa, which is a bulk modulus of 18.9 GPa. Each 1% of volume changes a by 0.33%, b by 0.51% and c by 0.16%.", "The r²SCAN gap changes by −38 meV when squeezed and by +16 meV when stretched. Those make no single slope. The squeezed side alone gives a dE/d ln V of 1.92 eV and the stretched side 0.78, and neither counts as a result.", "The least direct gap changes by −73 meV when squeezed and by +7 meV when stretched. Those make no single slope. The squeezed side alone gives a dE/d ln V of 3.65 eV and the stretched side 0.35, and neither counts as a result.", "Its elastic constants didn't settle whether the structure is mechanically stable, and these results are for it with its symmetry kept."]}, "run_times": {"this_property": ["r²SCAN relaxation in a fixed cell, 6 runs (16 atoms, 135 k-points): from 25 s (1 step) to 62 s (4 steps) on 16 vCPUs, summing to 4.6 min.", "r²SCAN single point with band energies, 3 runs (16 atoms, 24 k-points): from 17 s to 24 s (both of those: bands at 19 k-points) on 4 vCPUs (Intel Xeon), summing to 64 s.", "Together these used 77 vCPU-minutes."]}}